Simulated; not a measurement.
{"formula": "Pb", "space_group": "Fm-3m", "property": "the elastic constants, and the bulk, shear and Young's moduli", "method": {"name": "small strains, starting from the crystal as relaxed in r²SCAN+rVV10", "program": "our DFT code", "run_in": "r²SCAN+rVV10", "as_run": ["Our DFT code strained the relaxed crystal, in r²SCAN+rVV10."], "in_general": "The cell is strained slightly along each independent direction, its atoms are relaxed, and the elastic constants are read from the stresses, in the ground state's own method and magnetic order. The moduli are Hill's means for a dense polycrystal at 0 K. They say how a perfect crystal gives at first, and nothing of when it yields or breaks. Our DFT code, VASP or ABINIT gives the forces and stresses, and our own scripts fit the constants to them. Outside our DFT code they also relax the atoms, and they correct VASP's stress for its cutoff."}, "notes": ["Our DFT code strained the relaxed crystal, in r²SCAN+rVV10."], "caution": "Some of these results are doubtful; see the notes after them.", "structure": {"cell": {"a": 4.958}, "sites": [["Pb", "4a", 0, 0, 0]], "relaxed_in": "r²SCAN+rVV10", "starting_structure": "a measured one from the Crystallography Open Database"}, "values": {"bulk_modulus_in_GPa": 48, "shear_modulus_in_GPa": 12, "Young's_modulus_in_GPa": 33}, "notes_on_the_results": {"notes": ["Elastic constants in GPa (atoms relaxed under strains of about 2%): C₁₁ = 55.2, C₁₂ = 44.1, C₄₄ = 19.1.", "A polycrystal, by Hill's mean: bulk modulus 47.8 GPa, shear modulus 11.7 GPa, Young's modulus 32.5 GPa, Poisson's ratio 0.39. The crystal is so anisotropic that the mean is only a rough guide, since Reuss's and Voigt's bounds put the shear modulus between 9.7 and 13.7 GPa."]}, "run_times": {"this_calculation": ["Our DFT code, r²SCAN+rVV10 relaxation in a fixed cell for the elastic constants, 2 runs (1 atom, 23×23×23 k-mesh, 1 step): 5 s each on 16 vCPUs (AMD EPYC)."]}}